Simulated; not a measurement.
{"material": "Al₀.₆₂₅Ga₀.₃₇₅Sb/Zn₀.₉₃₇₅Cd₀.₀₆₂₅Te on Al₀.₀₆₂₅Ga₀.₉₃₇₅Sb(110)", "family": "junctions between semiconductors of different families", "design": {"substrate": "Al0.0625Ga0.9375Sb", "face": "110", "first": "Al0.625Ga0.375Sb", "second": "Zn0.9375Cd0.0625Te"}, "junction": "Al₀.₆₂₅Ga₀.₃₇₅Sb/Zn₀.₉₃₇₅Cd₀.₀₆₂₅Te on Al₀.₀₆₂₅Ga₀.₉₃₇₅Sb(110)", "substrate": "Al0.0625Ga0.9375Sb", "face": "110", "method": "VASP. Each layer is strained to the substrate's lattice and relaxed in r²SCAN+rVV10. Its band edges are HSE06's, plus the shift that spin–orbit coupling gives the valence edge in r²SCAN. A superlattice of the two, relaxed in r²SCAN, lines them up. An alloy's conduction edge is the centre of its lowest unfolded valley. Its valence edge comes from the centre of its cell's three top levels, split again by the standard three-band formula, with its parents' calculated splitting under this strain and the cell's own strength of spin–orbit coupling.", "check_against_measurements": {"summary": "Against 14 measured junctions between families, the barrier for holes missed by 0.38 eV on average and by up to 0.75. Ten have germanium or its tin alloy as one side, six of them from one laboratory, and all ten steps came out too large in size. Only two join a III–V to a II–VI, and both came out about 0.2 eV too small. The other two, with silicon and copper chloride, came out 0.6 eV too small, and silicon-rich layers were left out of these rules after that was seen. Ten were measured on (001), where the offset depends on the interface's make-up, and all were calculated on (110). Barriers for electrons missed by 0.34 on average, their changes were no better than predicting none, and the gaps weren't scored.", "properties": {"barrier for holes": {"bar": "missed, with values 0.38 eV off on average against a bar of 0.34, though its error in a change is 0.17 where predicting no change has 0.49", "least_change_taken_as_resolved": "0.65 eV"}}, "failed": {"barrier for electrons": "an error in a change of 0.34 eV, against a bar of 0.17 and 0.33 for predicting no change"}}, "limits": "The atoms are at rest and the interfaces abrupt. Each layer is taken as coherent and uniform, whether or not it could be grown so. This method's gaps are mostly too small, by up to about 0.3 eV in cubic III–V compounds, 0.5 in cubic II–VI ones and 0.9 in ZnO, so it can close a narrow gap that is really open. Real interfaces between families mix and dope each other, which is left out. Against the centre of the top levels in cells of 256 atoms, in r²SCAN without spin–orbit coupling, an alloy's valence edge was mostly within 0.04 eV, but up to 0.12 too low in alloys of very unlike anions, whose highest, partly localised level lay up to 0.18 above it. The small cell also mixes the valleys, so the conduction edge can lie 0.3 eV above the cell's lowest level, and is then uncertain by about 0.1.", "definition": "A barrier is the step in energy that a carrier meets in passing from the first layer into the second, as the mean of the superlattice's two interfaces. For electrons it is the second layer's conduction edge less the first's, and for holes the first layer's valence edge less the second's.", "barriers_eV": {"HSE06": {"electrons": 0.063, "holes": 0.65}, "HSE06 with spin–orbit coupling": {"electrons": 0.063, "holes": 0.58}}, "alignment_as_calculated": "of type I, with both carriers in the first layer, though its smaller barrier is near enough to zero for the method's error to change the type", "first_layer": {"material": "Al0.625Ga0.375Sb", "cell": "one special quasirandom structure of 32 atoms", "unstrained_a_by_Vegards_law_A": 6.144, "mean_strain_in_plane_percent": -0.5, "strain_along_growth_axis_percent": 0.34, "mean_tensile_stress_in_plane_GPa": -0.6, "mean_bond_lengths_A": {"Al–Sb": 2.66, "Ga–Sb": 2.646}, "band_gap_eV": {"HSE06": 1.471, "HSE06 with spin–orbit coupling": 1.267}, "HSE06_valleys_above_conduction_edge_eV": {"L": [0.09, 0.08, 0.0, 0.0], "Δ": [0.09, 0.09, 0.05], "X": [0.16, 0.16, 0.11], "Γ": [0.16]}, "splitting_of_top_two_valence_bands_from_its_parents_under_this_strain_eV": 0.043, "small_cells_own_highest_level_above_the_valence_edge_eV": -0.002, "structure_before_relaxing": {"cell_A": [[8.645, 0.0, 0.0], [0.0, 12.226, 0.0], [0.0, 0.0, 8.715]], "symbols": ["Al", "Sb", "Al", "Sb", "Al", "Sb", "Al", "Sb", "Al", "Sb", "Al", "Sb", "Ga", "Sb", "Ga", "Sb", "Al", "Sb", "Al", "Sb", "Ga", "Sb", "Al", "Sb", "Ga", "Sb", "Al", "Sb", "Ga", "Sb", "Ga", "Sb"], "positions_A": [[0.0, 0.0, 1.089], [0.0, 1.528, 3.268], [2.161, 3.056, 3.268], [2.161, 4.585, 1.089], [0.0, 0.0, 5.447], [0.0, 1.528, 7.626], [2.161, 3.056, 7.626], [2.161, 4.585, 5.447], [0.0, 6.113, 1.089], [0.0, 7.641, 3.268], [2.161, 9.17, 3.268], [2.161, 10.698, 1.089], [0.0, 6.113, 5.447], [0.0, 7.641, 7.626], [2.161, 9.17, 7.626], [2.161, 10.698, 5.447], [4.323, 0.0, 1.089], [4.323, 1.528, 3.268], [6.484, 3.056, 3.268], [6.484, 4.585, 1.089], [4.323, 0.0, 5.447], [4.323, 1.528, 7.626], [6.484, 3.056, 7.626], [6.484, 4.585, 5.447], [4.323, 6.113, 1.089], [4.323, 7.641, 3.268], [6.484, 9.17, 3.268], [6.484, 10.698, 1.089], [4.323, 6.113, 5.447], [4.323, 7.641, 7.626], [6.484, 9.17, 7.626], [6.484, 10.698, 5.447]]}, "structure_after_relaxing": {"cell_A": [[8.645, 0.0, 0.0], [0.0, 12.226, 0.0], [0.0, 0.0, 8.719]], "symbols": ["Al", "Sb", "Al", "Sb", "Al", "Sb", "Al", "Sb", "Al", "Sb", "Al", "Sb", "Ga", "Sb", "Ga", "Sb", "Al", "Sb", "Al", "Sb", "Ga", "Sb", "Al", "Sb", "Ga", "Sb", "Al", "Sb", "Ga", "Sb", "Ga", "Sb"], "positions_A": [[0.0, -0.003, 1.084], [-0.0, 1.524, 3.269], [2.167, 3.066, 3.274], [2.172, 4.588, 1.088], [0.0, 0.001, 5.456], [-0.0, 1.533, 7.63], [2.167, 3.068, 7.624], [2.161, 4.6, 5.451], [-0.0, 6.123, 1.088], [-0.0, 7.634, 3.281], [2.166, 9.165, 3.274], [2.161, 10.679, 1.081], [-0.0, 6.126, 5.455], [0.0, 7.649, 7.619], [2.166, 9.167, 7.624], [2.17, 10.69, 5.458], [4.323, -0.005, 1.083], [4.323, 1.512, 3.28], [6.479, 3.066, 3.274], [6.473, 4.588, 1.088], [4.323, -0.006, 5.455], [4.323, 1.52, 7.617], [6.478, 3.068, 7.624], [6.484, 4.6, 5.451], [4.323, 6.123, 1.086], [4.323, 7.623, 3.269], [6.479, 9.165, 3.274], [6.484, 10.679, 1.081], [4.323, 6.124, 5.453], [4.323, 7.638, 7.628], [6.479, 9.167, 7.624], [6.475, 10.69, 5.458]]}}, "second_layer": {"material": "Zn0.9375Cd0.0625Te", "cell": "one special quasirandom structure of 32 atoms", "unstrained_a_by_Vegards_law_A": 6.114, "mean_strain_in_plane_percent": -0.02, "strain_along_growth_axis_percent": 0.0, "mean_tensile_stress_in_plane_GPa": -0.0, "mean_bond_lengths_A": {"Cd–Te": 2.778, "Zn–Te": 2.639}, "band_gap_eV": {"HSE06": 2.184, "HSE06 with spin–orbit coupling": 1.91}, "HSE06_valleys_above_conduction_edge_eV": {"Γ": [0.0], "L": [0.47, 0.46, 0.46, 0.46], "Δ": [0.79, 0.79, 0.77], "X": [0.86, 0.86, 0.84]}, "splitting_of_top_two_valence_bands_from_its_parents_under_this_strain_eV": 0.001, "small_cells_own_highest_level_above_the_valence_edge_eV": 0.002, "structure_before_relaxing": {"cell_A": [[8.645, 0.0, 0.0], [0.0, 12.226, 0.0], [0.0, 0.0, 8.647]], "symbols": ["Zn", "Te", "Zn", "Te", "Zn", "Te", "Zn", "Te", "Zn", "Te", "Zn", "Te", "Zn", "Te", "Zn", "Te", "Zn", "Te", "Zn", "Te", "Zn", "Te", "Zn", "Te", "Zn", "Te", "Zn", "Te", "Zn", "Te", "Cd", "Te"], "positions_A": [[0.0, 0.0, 1.081], [0.0, 1.528, 3.243], [2.161, 3.056, 3.243], [2.161, 4.585, 1.081], [0.0, 0.0, 5.405], [0.0, 1.528, 7.566], [2.161, 3.056, 7.566], [2.161, 4.585, 5.405], [0.0, 6.113, 1.081], [0.0, 7.641, 3.243], [2.161, 9.17, 3.243], [2.161, 10.698, 1.081], [0.0, 6.113, 5.405], [0.0, 7.641, 7.566], [2.161, 9.17, 7.566], [2.161, 10.698, 5.405], [4.323, 0.0, 1.081], [4.323, 1.528, 3.243], [6.484, 3.056, 3.243], [6.484, 4.585, 1.081], [4.323, 0.0, 5.405], [4.323, 1.528, 7.566], [6.484, 3.056, 7.566], [6.484, 4.585, 5.405], [4.323, 6.113, 1.081], [4.323, 7.641, 3.243], [6.484, 9.17, 3.243], [6.484, 10.698, 1.081], [4.323, 6.113, 5.405], [4.323, 7.641, 7.566], [6.484, 9.17, 7.566], [6.484, 10.698, 5.405]]}, "structure_after_relaxing": {"cell_A": [[8.645, 0.0, 0.0], [0.0, 12.226, 0.0], [0.0, 0.0, 8.647]], "symbols": ["Zn", "Te", "Zn", "Te", "Zn", "Te", "Zn", "Te", "Zn", "Te", "Zn", "Te", "Zn", "Te", "Zn", "Te", "Zn", "Te", "Zn", "Te", "Zn", "Te", "Zn", "Te", "Zn", "Te", "Zn", "Te", "Zn", "Te", "Cd", "Te"], "positions_A": [[0.024, 0.027, 1.085], [0.011, 1.553, 3.236], [2.161, 3.054, 3.245], [2.161, 4.557, 1.096], [0.025, 0.029, 5.386], [0.001, 1.532, 7.561], [2.161, 3.054, 7.57], [2.161, 4.556, 5.394], [0.017, 6.085, 1.108], [-0.0, 7.642, 3.245], [2.161, 9.171, 3.246], [2.161, 10.697, 1.08], [0.018, 6.085, 5.384], [0.096, 7.549, 7.568], [2.161, 9.171, 7.57], [2.161, 10.697, 5.407], [4.299, 0.027, 1.085], [4.311, 1.553, 3.236], [6.484, 3.06, 3.246], [6.484, 4.585, 1.085], [4.298, 0.029, 5.386], [4.322, 1.532, 7.561], [6.484, 3.06, 7.569], [6.484, 4.585, 5.405], [4.306, 6.085, 1.107], [4.323, 7.642, 3.245], [6.484, 9.169, 3.244], [6.484, 10.788, 1.173], [4.305, 6.085, 5.384], [4.227, 7.549, 7.568], [6.484, 9.169, 7.564], [6.484, 10.791, 5.308]]}}, "superlattice_before_relaxing": {"cell_A": [[8.645, 0.0, 0.0], [0.0, 12.226, 0.0], [0.0, 0.0, 34.731]], "symbols": ["Al", "Sb", "Al", "Sb", "Al", "Sb", "Al", "Sb", "Al", "Sb", "Al", "Sb", "Ga", "Sb", "Ga", "Sb", "Al", "Sb", "Al", "Sb", "Ga", "Sb", "Al", "Sb", "Ga", "Sb", "Al", "Sb", "Ga", "Sb", "Ga", "Sb", "Al", "Sb", "Al", "Sb", "Al", "Sb", "Al", "Sb", "Al", "Sb", "Al", "Sb", "Ga", "Sb", "Ga", "Sb", "Al", "Sb", "Al", "Sb", "Ga", "Sb", "Al", "Sb", "Ga", "Sb", "Al", "Sb", "Ga", "Sb", "Ga", "Sb", "Zn", "Te", "Zn", "Te", "Zn", "Te", "Zn", "Te", "Zn", "Te", "Zn", "Te", "Zn", "Te", "Zn", "Te", "Zn", "Te", "Zn", "Te", "Zn", "Te", "Zn", "Te", "Zn", "Te", "Zn", "Te", "Zn", "Te", "Cd", "Te", "Zn", "Te", "Zn", "Te", "Zn", "Te", "Zn", "Te", "Zn", "Te", "Zn", "Te", "Zn", "Te", "Zn", "Te", "Zn", "Te", "Zn", "Te", "Zn", "Te", "Zn", "Te", "Zn", "Te", "Zn", "Te", "Zn", "Te", "Cd", "Te"], "positions_A": [[0.0, 12.223, 1.084], [0.0, 1.524, 3.269], [2.167, 3.066, 3.274], [2.172, 4.588, 1.088], [0.0, 0.001, 5.456], [8.645, 1.533, 7.63], [2.167, 3.068, 7.624], [2.161, 4.6, 5.451], [0.0, 6.123, 1.088], [8.645, 7.634, 3.281], [2.166, 9.165, 3.274], [2.161, 10.679, 1.081], [0.0, 6.126, 5.455], [0.0, 7.649, 7.619], [2.166, 9.167, 7.624], [2.17, 10.69, 5.458], [4.323, 12.221, 1.083], [4.323, 1.512, 3.28], [6.479, 3.066, 3.274], [6.473, 4.588, 1.088], [4.323, 12.22, 5.455], [4.323, 1.52, 7.617], [6.478, 3.068, 7.624], [6.484, 4.6, 5.451], [4.323, 6.123, 1.086], [4.323, 7.623, 3.269], [6.479, 9.165, 3.274], [6.484, 10.679, 1.081], [4.323, 6.124, 5.453], [4.323, 7.638, 7.628], [6.479, 9.167, 7.624], [6.475, 10.69, 5.458], [0.0, 12.223, 9.802], [0.0, 1.524, 11.988], [2.167, 3.066, 11.993], [2.172, 4.588, 9.806], [0.0, 0.001, 14.175], [8.645, 1.533, 16.348], [2.167, 3.068, 16.343], [2.161, 4.6, 14.17], [0.0, 6.123, 9.807], [8.645, 7.634, 12.0], [2.166, 9.165, 11.992], [2.161, 10.679, 9.8], [0.0, 6.126, 14.173], [0.0, 7.649, 16.338], [2.166, 9.167, 16.342], [2.17, 10.69, 14.177], [4.323, 12.221, 9.802], [4.323, 1.512, 11.999], [6.479, 3.066, 11.993], [6.473, 4.588, 9.806], [4.323, 12.22, 14.174], [4.323, 1.52, 16.336], [6.478, 3.068, 16.343], [6.484, 4.6, 14.17], [4.323, 6.123, 9.804], [4.323, 7.623, 11.988], [6.479, 9.165, 11.992], [6.484, 10.679, 9.8], [4.323, 6.124, 14.171], [4.323, 7.638, 16.347], [6.479, 9.167, 16.342], [6.475, 10.69, 14.177], [0.024, 0.027, 18.523], [0.011, 1.553, 20.674], [2.161, 3.054, 20.683], [2.161, 4.557, 18.533], [0.025, 0.029, 22.823], [0.001, 1.532, 24.998], [2.161, 3.054, 25.007], [2.161, 4.556, 22.831], [0.017, 6.085, 18.545], [8.645, 7.642, 20.683], [2.161, 9.171, 20.683], [2.161, 10.697, 18.518], [0.018, 6.085, 22.821], [0.096, 7.549, 25.006], [2.161, 9.171, 25.007], [2.161, 10.697, 22.844], [4.299, 0.027, 18.523], [4.311, 1.553, 20.674], [6.484, 3.06, 20.684], [6.484, 4.585, 18.523], [4.298, 0.029, 22.823], [4.322, 1.532, 24.998], [6.484, 3.06, 25.007], [6.484, 4.585, 22.842], [4.306, 6.085, 18.545], [4.323, 7.642, 20.683], [6.484, 9.169, 20.682], [6.484, 10.788, 18.611], [4.305, 6.085, 22.821], [4.227, 7.549, 25.006], [6.484, 9.169, 25.001], [6.484, 10.791, 22.745], [0.024, 0.027, 27.17], [0.011, 1.553, 29.321], [2.161, 3.054, 29.33], [2.161, 4.557, 27.18], [0.025, 0.029, 31.47], [0.001, 1.532, 33.645], [2.161, 3.054, 33.654], [2.161, 4.556, 31.478], [0.017, 6.085, 27.192], [8.645, 7.642, 29.329], [2.161, 9.171, 29.33], [2.161, 10.697, 27.164], [0.018, 6.085, 31.468], [0.096, 7.549, 33.652], [2.161, 9.171, 33.654], [2.161, 10.697, 31.491], [4.299, 0.027, 27.17], [4.311, 1.553, 29.321], [6.484, 3.06, 29.33], [6.484, 4.585, 27.17], [4.298, 0.029, 31.47], [4.322, 1.532, 33.645], [6.484, 3.06, 33.654], [6.484, 4.585, 31.489], [4.306, 6.085, 27.192], [4.323, 7.642, 29.329], [6.484, 9.169, 29.329], [6.484, 10.788, 27.258], [4.305, 6.085, 31.468], [4.227, 7.549, 33.652], [6.484, 9.169, 33.648], [6.484, 10.791, 31.392]]}, "superlattice_after_relaxing": {"cell_A": [[8.645, 0.0, 0.0], [0.0, 12.226, 0.0], [0.0, 0.0, 34.731]], "symbols": ["Al", "Sb", "Al", "Sb", "Al", "Sb", "Al", "Sb", "Al", "Sb", "Al", "Sb", "Ga", "Sb", "Ga", "Sb", "Al", "Sb", "Al", "Sb", "Ga", "Sb", "Al", "Sb", "Ga", "Sb", "Al", "Sb", "Ga", "Sb", "Ga", "Sb", "Al", "Sb", "Al", "Sb", "Al", "Sb", "Al", "Sb", "Al", "Sb", "Al", "Sb", "Ga", "Sb", "Ga", "Sb", "Al", "Sb", "Al", "Sb", "Ga", "Sb", "Al", "Sb", "Ga", "Sb", "Al", "Sb", "Ga", "Sb", "Ga", "Sb", "Zn", "Te", "Zn", "Te", "Zn", "Te", "Zn", "Te", "Zn", "Te", "Zn", "Te", "Zn", "Te", "Zn", "Te", "Zn", "Te", "Zn", "Te", "Zn", "Te", "Zn", "Te", "Zn", "Te", "Zn", "Te", "Zn", "Te", "Cd", "Te", "Zn", "Te", "Zn", "Te", "Zn", "Te", "Zn", "Te", "Zn", "Te", "Zn", "Te", "Zn", "Te", "Zn", "Te", "Zn", "Te", "Zn", "Te", "Zn", "Te", "Zn", "Te", "Zn", "Te", "Zn", "Te", "Zn", "Te", "Cd", "Te"], "positions_A": [[0.025, 12.282, 1.142], [0.007, 1.617, 3.292], [2.163, 3.156, 3.329], [2.157, 4.567, 1.093], [-0.002, 0.071, 5.462], [8.645, 1.611, 7.632], [2.166, 3.147, 7.645], [2.16, 4.696, 5.486], [0.013, 6.111, 1.137], [8.646, 7.712, 3.267], [2.163, 9.254, 3.271], [2.161, 10.724, 1.058], [-0.004, 6.214, 5.455], [-0.002, 7.728, 7.628], [2.166, 9.246, 7.638], [2.169, 10.761, 5.468], [4.297, 12.283, 1.149], [4.314, 1.612, 3.306], [6.481, 3.15, 3.284], [6.485, 4.598, 1.059], [4.324, 12.289, 5.461], [4.322, 1.598, 7.621], [6.479, 3.147, 7.636], [6.484, 4.681, 5.463], [4.307, 6.071, 1.173], [4.321, 7.704, 3.262], [6.481, 9.25, 3.317], [6.483, 10.822, 1.196], [4.326, 6.211, 5.456], [4.324, 7.719, 7.636], [6.479, 9.247, 7.662], [6.476, 10.758, 5.501], [0.001, 12.305, 9.807], [0.001, 1.604, 11.99], [2.167, 3.142, 12.011], [2.171, 4.664, 9.827], [0.001, 0.101, 14.186], [8.646, 1.566, 16.39], [2.163, 3.085, 16.321], [2.162, 4.673, 14.189], [0.0, 6.198, 9.81], [8.645, 7.709, 12.001], [2.165, 9.243, 12.004], [2.161, 10.76, 9.813], [0.001, 6.203, 14.176], [-0.0, 7.673, 16.364], [2.166, 9.173, 16.275], [2.169, 10.785, 14.182], [4.322, 12.302, 9.807], [4.323, 1.592, 12.0], [6.479, 3.143, 12.011], [6.474, 4.664, 9.822], [4.323, 12.319, 14.186], [4.323, 1.558, 16.379], [6.483, 3.087, 16.332], [6.484, 4.673, 14.194], [4.322, 6.198, 9.806], [4.323, 7.7, 11.988], [6.48, 9.242, 12.005], [6.484, 10.765, 9.825], [4.323, 6.202, 14.169], [4.325, 7.667, 16.364], [6.482, 9.173, 16.26], [6.478, 10.786, 14.174], [0.002, -0.019, 18.45], [0.006, 1.456, 20.657], [2.162, 2.959, 20.636], [2.164, 4.577, 18.532], [0.025, -0.041, 22.824], [-0.002, 1.45, 25.002], [2.161, 2.968, 24.981], [2.161, 4.46, 22.799], [-0.0, 6.14, 18.462], [8.646, 7.565, 20.696], [2.161, 9.087, 20.68], [2.162, 10.649, 18.531], [0.021, 5.998, 22.822], [0.095, 7.472, 24.997], [2.161, 9.095, 24.985], [2.161, 10.628, 22.832], [4.323, -0.021, 18.443], [4.317, 1.456, 20.652], [6.484, 2.962, 20.685], [6.484, 4.566, 18.554], [4.297, -0.041, 22.821], [4.324, 1.449, 25.0], [6.483, 2.979, 24.99], [6.484, 4.503, 22.83], [4.326, 6.14, 18.465], [4.322, 7.566, 20.696], [6.484, 9.083, 20.63], [6.485, 10.649, 18.498], [4.301, 5.998, 22.822], [4.227, 7.472, 24.997], [6.484, 9.101, 24.953], [6.484, 10.723, 22.69], [0.022, -0.056, 27.176], [0.01, 1.473, 29.324], [2.161, 2.975, 29.312], [2.161, 4.474, 27.158], [0.022, -0.073, 31.461], [0.0, 1.493, 33.62], [2.165, 3.058, 33.709], [2.163, 4.473, 31.465], [0.018, 6.005, 27.18], [8.646, 7.559, 29.322], [2.162, 9.089, 29.312], [2.161, 10.615, 27.151], [0.016, 5.99, 31.455], [0.088, 7.522, 33.617], [2.169, 9.167, 33.706], [2.162, 10.61, 31.473], [4.3, -0.056, 27.175], [4.313, 1.472, 29.323], [6.484, 2.982, 29.31], [6.484, 4.506, 27.152], [4.302, -0.073, 31.46], [4.323, 1.489, 33.621], [6.481, 3.062, 33.694], [6.482, 4.502, 31.467], [4.304, 6.006, 27.181], [4.322, 7.56, 29.323], [6.484, 9.084, 29.311], [6.484, 10.7, 27.236], [4.305, 6.0, 31.463], [4.229, 7.506, 33.635], [6.469, 9.182, 33.744], [6.484, 10.691, 31.387]]}, "run_times": ["r²SCAN+rVV10 relaxation of a strained layer in VASP, 2 runs (32 atoms): 808 to 2,284 s each on 16 vCPUs (AMD EPYC).", "r²SCAN and HSE06 levels of a strained layer in VASP, 2 runs (32 atoms): 1,081 to 2,055 s each on 16 vCPUs (AMD EPYC).", "r²SCAN levels of a strained layer, without and with spin–orbit coupling, in VASP, 2 runs (32 atoms): 499 to 1,203 s each on 16 vCPUs (AMD EPYC).", "r²SCAN relaxation of the superlattice in VASP (128 atoms): 4,170 s on 60 vCPUs (AMD EPYC)."]}